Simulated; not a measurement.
{"formula": "Ge4SeS3", "space_group": "P-1", "property": "a dopant's or impurity's charge states, levels and formation energy", "of": {"defect": "Ta on Ge's site", "site": ["Ge", "2i", 0.3783, 0.2491, 0.8775]}, "series": ["Guests on Ge's site in Ge4SeS3 (P-1)", "Ta on Ge's site in different crystals"], "results": {"r²SCAN+rVV10": {"method": {"name": "r²SCAN+rVV10 supercell at one k-point, searched from several starting structures in PBEsol, corrected for its size, and set against HSE06's band edges, with the energies of the states that are stable or nearly so from a larger supercell of 144 atoms at four k-points", "program": "VASP 6.6.1 for the supercells and the alignment of the band edges, and our DFT code for the host's permittivities, gap in HSE06 and competing phases, with our own scripts for the search, the relaxations and the size correction", "known_error": "As it's run here, against 33 measured levels of 4d and 5d metals on a site (21 in Si or Ge), this method was 0.18 eV off on average, or 14% of the gap (35% at worst), and mostly too high, where guessing mid-gap is 26% off. Any that it didn't find in the gap (5) count as at its edge. That passed our mark. The tests of the method as it's run here weren't blind: the calculation, and our rules for which values count, were refined after results on those cases had been seen, though nothing was fitted to them. Formation energies were checked only for 8 interstitial 3d metals in Si, and were 0.43 eV (16%) from measured ones on average, and mostly too low.", "formation_energies": "They are VASP's, all lowered by 0.01 eV, which is our DFT code's difference from it on single points at a charge of 0, each with its own elements. That is because VASP's PAW files here are lighter."}, "values": {"host_band_gap_in_HSE06_eV": 1.62, "stable_charges": [3, 2, 1, 0, -1, -2], "transition_levels": [{"charges": "+3/+2", "above_valence_band_eV": 0.1, "below_conduction_band_eV": 1.52}, {"charges": "+2/+1", "above_valence_band_eV": 0.39, "below_conduction_band_eV": 1.23}, {"charges": "+1/0", "above_valence_band_eV": 0.7, "below_conduction_band_eV": 0.92}, {"charges": "0/-1", "above_valence_band_eV": 1.03, "below_conduction_band_eV": 0.58}, {"charges": "-1/-2", "above_valence_band_eV": 1.35, "below_conduction_band_eV": 0.26}], "formation_energy_with_fermi_level_at_valence_band_top_eV": {"+3": 1.81, "+2": 1.91, "+1": 2.3, "0": 3.0, "-1": 4.03, "-2": 5.38}, "formation_energy_with_fermi_level_in_mid_gap_eV": 3.0, "growth_for_these_energies": {"favours_the_defect": "most", "chemical_potentials_from_elements_at_0_K_eV": {"Ta": -2.44, "Ge": 0.0}, "in_equilibrium_with": ["the phases into which the crystal would decompose, in its place", "elemental Ge", "solid GeS₂ from the Materials Project", "solid GeTa₃S₆ (structure by analogy)"]}, "unpaired_electrons": {"+3": 0, "+2": 1, "+1": 2, "0": null, "-1": null, "-2": 1}, "capture_of_a_carrier": {"check_of_the_relaxation_energy": {"method": "r²SCAN+rVV10 in VASP, on its own structures, corrected for each cell's size", "in_the_first_supercell_at_one_k_point_eV": 0.2, "in_144_atoms_with_four_k_points_eV": 0.16}, "charge_before": 1, "captures": "electron", "zero_phonon_line_eV": 0.92, "relaxation_energy_eV": 0.2, "mean_phonon_energy_meV": 22, "huang_rhys_factor": 9.2, "classical_barrier_to_nonradiative_capture_eV": 0.64, "emission_peak_if_radiative_eV": 0.72, "emission_width_at_300_K_eV": 0.25}}, "bader_charges": {"method": "Bader's partition of r²SCAN+rVV10's density in our DFT code, on VASP's structures and spins, in units of e. They are usually much smaller than formal charges.", "by_the_cell's_charge": {"+3": {"guest": 2.08, "atom_that_it_replaces": 0.86, "nearest_neighbours": [{"element": "S", "count": 5, "mean_charge": -0.87, "in_the_perfect_crystal": -0.86}]}, "+2": {"guest": 1.83, "atom_that_it_replaces": 0.86, "nearest_neighbours": [{"element": "S", "count": 4, "mean_charge": -0.9, "in_the_perfect_crystal": -0.86}]}, "+1": {"guest": 1.66, "atom_that_it_replaces": 0.86, "nearest_neighbours": [{"element": "Ge", "count": 1, "mean_charge": 0.75, "in_the_perfect_crystal": 0.86}, {"element": "S", "count": 4, "mean_charge": -0.92, "in_the_perfect_crystal": -0.86}]}, "0": {"guest": 1.47, "atom_that_it_replaces": 0.86, "nearest_neighbours": [{"element": "Ge", "count": 2, "mean_charge": 0.68, "in_the_perfect_crystal": 0.83}, {"element": "S", "count": 4, "mean_charge": -0.94, "in_the_perfect_crystal": -0.86}]}, "−1": {"guest": 1.45, "atom_that_it_replaces": 0.86, "nearest_neighbours": [{"element": "Ge", "count": 2, "mean_charge": 0.51, "in_the_perfect_crystal": 0.83}, {"element": "S", "count": 4, "mean_charge": -0.95, "in_the_perfect_crystal": -0.86}]}, "−2": {"guest": 1.4, "atom_that_it_replaces": 0.86, "nearest_neighbours": [{"element": "Ge", "count": 2, "mean_charge": 0.4, "in_the_perfect_crystal": 0.83}, {"element": "S", "count": 4, "mean_charge": -0.96, "in_the_perfect_crystal": -0.86}]}}}, "second_code": {"method": "Our DFT code repeated the stable states in r²SCAN+rVV10 as single points on VASP's structures and spins, with its own PAW files and its own energies of the elements. It then searched each for a lower electronic state, with the spin free and the atoms held. The structures, the band edges, any change in a larger supercell and any hydrogen-like estimate are taken from the first calculation, so those aren't checked.", "levels_above_valence_band": {"(+3/+2)": {"VASP_eV": 0.1, "dft_eV": 0.08, "difference_as_percent_of_the_gap": -0.9}, "(+2/+1)": {"VASP_eV": 0.39, "dft_eV": 0.38, "difference_as_percent_of_the_gap": -0.5}, "(+1/0)": {"VASP_eV": 0.7, "dft_eV": 0.69, "difference_as_percent_of_the_gap": -0.2}, "(0/−1)": {"VASP_eV": 1.03, "dft_eV": 1.05, "difference_as_percent_of_the_gap": 1.3}, "(−1/−2)": {"VASP_eV": 1.35, "dft_eV": 1.37, "difference_as_percent_of_the_gap": 0.7}}, "formation_energy_from_the_elements_in_mid_gap": {"difference_as_percent": -1.1}, "search_by_charge": {"+3": "It found no state more than 0.05 eV lower.", "+2": "It found no state more than 0.05 eV lower.", "+1": "It found no state more than 0.05 eV lower.", "0": "It found no state more than 0.05 eV lower.", "−1": "It found no state more than 0.05 eV lower.", "−2": "It found no state more than 0.05 eV lower."}}, "g0w0": {"method": "Our DFT code ran G₀W₀ from r²SCAN, without spin–orbit coupling, on the host's own cell, with a k-mesh of 3×3×2, and on the defect's closed shells, with the supercell's 64 sites and one k-point. A closed shell's quasiparticle gives the level with the atoms held, and our own code corrects that for the cell's size, taking its charge as a point. VASP's energy of the relaxation that follows is added where an electron leaves, and subtracted where one arrives. A level that takes several electrons at once is the mean of its steps. These levels weren't converged in the cell's size or checked against measurements, and a d or f level can depend strongly on the functional from which G₀W₀ starts.", "host's_gap_eV": 1.77, "levels": {"(+3/+2)": {"r²SCAN+rVV10's_level_as_percent_of_HSE06's_gap": 6, "G₀W₀'s_level_above_its_valence_band_eV": 0.21, "as_percent_of_its_gap": 12, "steps": [{"from_charge": 3, "to_charge": 2, "r²SCAN+rVV10's_relaxation_energy_eV": 0.44, "change_in_a_larger_supercell_eV": 0.08}]}}}}, "HSE06": {"method": {"name": "HSE06 supercell at one k-point, with the atoms relaxed from where r²SCAN+rVV10 left them after a search in PBEsol, and corrected for its size, with r²SCAN+rVV10's changes of energy in a larger supercell of 144 atoms at four k-points", "program": "Our DFT code, after the semilocal runs in VASP 6.6.1, with our own scripts for the search, the relaxations and the size correction", "known_error": "As it's run here, against 33 measured levels of 4d and 5d metals on a site (21 in Si or Ge), this method was 0.12 eV off on average, or 10% of the gap (32% at worst), and mostly too high, where guessing mid-gap is 26% off. Any that it didn't find in the gap (6) count as at its edge. That passed our mark. The tests of the method as it's run here weren't blind: the calculation, and our rules for which values count, were refined after results on those cases had been seen, though nothing was fitted to them."}, "values": {"host_band_gap_eV": 1.64, "stable_charges": [3, 2, 1, 0, -1, -2], "transition_levels": [{"charges": "+3/+2", "above_valence_band_eV": 0.1, "below_conduction_band_eV": 1.54}, {"charges": "+2/+1", "above_valence_band_eV": 0.36, "below_conduction_band_eV": 1.27}, {"charges": "+1/0", "above_valence_band_eV": 0.74, "below_conduction_band_eV": 0.89}, {"charges": "0/-1", "above_valence_band_eV": 1.16, "below_conduction_band_eV": 0.48}, {"charges": "-1/-2", "above_valence_band_eV": 1.51, "below_conduction_band_eV": 0.13}], "capture_of_a_carrier": {"check_of_the_relaxation_energy": {"method": "r²SCAN+rVV10 in VASP, on its own structures, corrected for each cell's size", "in_the_first_supercell_at_one_k_point_eV": 0.2, "in_144_atoms_with_four_k_points_eV": 0.16}, "charge_before": 1, "captures": "electron", "zero_phonon_line_eV": 0.89, "relaxation_energy_eV": 0.22, "mean_phonon_energy_meV": 26, "huang_rhys_factor": 8.5, "classical_barrier_to_nonradiative_capture_eV": 0.53, "emission_peak_if_radiative_eV": 0.68, "emission_width_at_300_K_eV": 0.26}}}, "DD-RSH-CAM": {"method": {"name": "DD-RSH-CAM supercell at one k-point, with the atoms relaxed from where r²SCAN+rVV10 left them after a search in PBEsol, and corrected for its size, with r²SCAN+rVV10's changes of energy in a larger supercell of 144 atoms at four k-points", "program": "Our DFT code, after the semilocal runs in VASP 6.6.1, with our own scripts for the search, the relaxations and the size correction", "known_error": "As it's run here, against 31 measured levels of 4d and 5d metals on a site (21 in Si or Ge), this method was 0.17 eV off on average, or 13% of the gap (32% at worst), and mostly too high, where guessing mid-gap is 25% off. Any that it didn't find in the gap (6) count as at its edge. That passed our mark. It gave no value for 2 more. The tests of the method as it's run here weren't blind: the calculation, and our rules for which values count, were refined after results on those cases had been seen, though nothing was fitted to them."}, "values": {"host_band_gap_eV": 1.57, "stable_charges": [3, 2, 1, 0, -1, -2], "transition_levels": [{"charges": "+3/+2", "above_valence_band_eV": 0.1, "below_conduction_band_eV": 1.47}, {"charges": "+2/+1", "above_valence_band_eV": 0.35, "below_conduction_band_eV": 1.22}, {"charges": "+1/0", "above_valence_band_eV": 0.7, "below_conduction_band_eV": 0.87}, {"charges": "0/-1", "above_valence_band_eV": 1.16, "below_conduction_band_eV": 0.41}, {"charges": "-1/-2", "above_valence_band_eV": 1.47, "below_conduction_band_eV": 0.1}], "capture_of_a_carrier": {"check_of_the_relaxation_energy": {"method": "r²SCAN+rVV10 in VASP, on its own structures, corrected for each cell's size", "in_the_first_supercell_at_one_k_point_eV": 0.2, "in_144_atoms_with_four_k_points_eV": 0.16}, "charge_before": 1, "captures": "electron", "zero_phonon_line_eV": 0.87, "relaxation_energy_eV": 0.21, "mean_phonon_energy_meV": 25, "huang_rhys_factor": 8.1, "classical_barrier_to_nonradiative_capture_eV": 0.54, "emission_peak_if_radiative_eV": 0.67, "emission_width_at_300_K_eV": 0.25}}}}, "formation_energy_from_the_elements_in_mid_gap": {"about": "The guest comes from its element at 0 K, and any atom that it replaces returns to its own, so no compound limits their chemical potentials. The Fermi level is in the middle of HSE06's gap, and each method has its own lowest charge there. The elements have r²SCAN's structures and magnetic orders in each method, but for weak moments and moves worth under 0.05 eV, and any change that r²SCAN found in a larger supercell is added in each. Unless it's noted otherwise, the r²SCAN and rev-vdW-DF2 values are VASP's, shifted by our DFT code's difference from it on single points in r²SCAN. The HSE06 value comes from the same code and supercells as its levels, with no dispersion forces. The rev-vdW-DF2 value comes from single points in VASP on r²SCAN's structures and spins, at each charge within 0.5 eV of the lowest in r²SCAN. HSE06's and rev-vdW-DF2's formation energies haven't been checked against measurements. HSE06's value rests on elemental Ta, and a hybrid is poorly suited to a metal with partly filled d bands.", "r²SCAN+rVV10": {"program": "VASP, shifted towards our DFT code", "charge": 0}, "HSE06": {"program": "our DFT code", "charge": 0, "energy_eV": 0.43, "by_charge_with_fermi_level_at_valence_band_top_eV": {"+3": -0.78, "+2": -0.68, "+1": -0.31, "0": 0.43, "−1": 1.59, "−2": 3.1}}, "rev-vdW-DF2": {"program": "VASP, shifted towards our DFT code", "charge": 0, "energy_eV": 1.17}}, "explaining_quantities": {"about": "These are for the first supercell, and the charges that came out stable, except those whose energy is only an estimate. Each functional relaxes from the last one's structure, and stops once it's predicted to gain under 8 meV more (16 in r²SCAN, after its first step), so distances may be a few hundredths of an Å off its own minimum, or still the last one's. One k-point can split bonds that should be equal, by as much as 6% for a soft centre in a narrow gap, and so a splitting of that size doesn't show a real distortion. A guest's move off its site may be false too. Orbitals are Kohn–Sham ones at the supercell's one k-point, which misses the band edges, and count from that functional's own valence-band top with no correction for the cell's charge, so they aren't transition levels. The nearest atoms needn't all be bonded.", "host_band_edges_on_r²SCAN+rVV10's_structure_with_the_mean_potentials_aligned": {"r²SCAN+rVV10": {"valence_band_top_eV": 0.0, "conduction_band_bottom_eV": 1.24}, "HSE06": {"valence_band_top_eV": -0.19, "conduction_band_bottom_eV": 1.43}}, "host_static_permittivity_in_r²SCAN_principal_values": [16.8, 17.2, 20.9], "r²SCAN+rVV10": {"moments_and_shares": "within VASP's atomic spheres", "nearest_atoms_of_the_replaced_atom_Å": {"S": [2.44, 2.44, 2.45]}, "by_charge": {"+3": {"nearest_atoms_Å": {"S": [2.28, 2.39, 2.43, 2.49, 2.57]}, "guest_off_its_site_Å": 0.77, "largest_move_of_a_host_atom_Å": 0.49, "the_cell's_moment_μB": 0, "highest_filled_orbital": {"eV": -0.3, "percent_on_the_guest": 1}, "lowest_empty_orbital": {"eV": 0.65, "percent_on_the_guest": 58}}, "+2": {"nearest_atoms_Å": {"S": [2.36, 2.41, 2.47, 2.59]}, "guest_off_its_site_Å": 0.62, "largest_move_of_a_host_atom_Å": 0.59, "the_cell's_moment_μB": 1, "moment_on_the_guest_μB": 0.61, "highest_filled_orbital": {"eV": -0.17, "percent_on_the_guest": 51}, "lowest_empty_orbital": {"eV": 0.6, "percent_on_the_guest": 57}}, "+1": {"nearest_atoms_Å": {"S": [2.39, 2.47, 2.53, 2.54], "Ge": [2.87]}, "guest_off_its_site_Å": 0.76, "largest_move_of_a_host_atom_Å": 0.68, "the_cell's_moment_μB": 2, "moment_on_the_guest_μB": 1.05, "highest_filled_orbital": {"percent_on_the_guest": 54}, "lowest_empty_orbital": {"eV": 0.75, "percent_on_the_guest": 63}}, "0": {"is_settled": false, "nearest_atoms_Å": {"S": [2.49, 2.49, 2.52, 2.57], "Ge": [2.82, 2.83]}, "guest_off_its_site_Å": 0.81, "largest_move_of_a_host_atom_Å": 0.71, "the_cell's_moment_μB": 3, "moment_on_the_guest_μB": 1.42, "highest_filled_orbital": {"eV": 0.52, "percent_on_the_guest": 63}, "lowest_empty_orbital": {"eV": 1.13, "percent_on_the_guest": 21}}, "-1": {"is_settled": false, "nearest_atoms_Å": {"S": [2.47, 2.47, 2.54, 2.56], "Ge": [2.65, 2.68]}, "guest_off_its_site_Å": 0.82, "largest_move_of_a_host_atom_Å": 0.71, "the_cell's_moment_μB": 2, "moment_on_the_guest_μB": 1.02, "highest_filled_orbital": {"eV": 0.54, "percent_on_the_guest": 60}, "lowest_empty_orbital": {"eV": 1.17, "percent_on_the_guest": 26}}, "-2": {"nearest_atoms_Å": {"S": [2.46, 2.47, 2.49, 2.58], "Ge": [2.56, 2.59]}, "guest_off_its_site_Å": 0.86, "largest_move_of_a_host_atom_Å": 0.7, "the_cell's_moment_μB": 1, "moment_on_the_guest_μB": 0.53, "highest_filled_orbital": {"eV": 0.75, "percent_on_the_guest": 41}, "lowest_empty_orbital": {"eV": 1.29, "percent_on_the_guest": 25}}}}, "HSE06": {"moments_and_shares": "Hirshfeld's and Voronoi's, in our DFT code", "nearest_atoms_of_the_replaced_atom_Å": {"S": [2.43, 2.44, 2.44]}, "by_charge": {"+3": {"nearest_atoms_Å": {"S": [2.26, 2.37, 2.41, 2.47, 2.54]}, "guest_off_its_site_Å": 0.79, "largest_move_of_a_host_atom_Å": 0.52, "the_cell's_moment_μB": 0, "highest_filled_orbital": {"eV": -0.31, "percent_on_the_guest": 1}, "lowest_empty_orbital": {"eV": 1.06, "percent_on_the_guest": 38}}, "+2": {"nearest_atoms_Å": {"S": [2.34, 2.39, 2.44, 2.58]}, "guest_off_its_site_Å": 0.62, "largest_move_of_a_host_atom_Å": 0.61, "the_cell's_moment_μB": 1, "moment_on_the_guest_μB": 0.74, "highest_filled_orbital": {"eV": -0.22, "percent_on_the_guest": 26}, "lowest_empty_orbital": {"eV": 1.03, "percent_on_the_guest": 39}}, "+1": {"nearest_atoms_Å": {"S": [2.39, 2.47, 2.52, 2.53], "Ge": [2.86]}, "guest_off_its_site_Å": 0.76, "largest_move_of_a_host_atom_Å": 0.67, "the_cell's_moment_μB": 2, "moment_on_the_guest_μB": 1.3, "highest_filled_orbital": {"eV": 0.22, "percent_on_the_guest": 40}, "lowest_empty_orbital": {"eV": 1.25, "percent_on_the_guest": 43}}, "0": {"nearest_atoms_Å": {"S": [2.49, 2.49, 2.52, 2.57], "Ge": [2.82, 2.82]}, "guest_off_its_site_Å": 0.81, "largest_move_of_a_host_atom_Å": 0.69, "the_cell's_moment_μB": 3, "moment_on_the_guest_μB": 1.79, "highest_filled_orbital": {"eV": 0.49, "percent_on_the_guest": 46}, "lowest_empty_orbital": {"eV": 1.57, "percent_on_the_guest": 10}}, "-1": {"nearest_atoms_Å": {"S": [2.46, 2.47, 2.53, 2.56], "Ge": [2.65, 2.67]}, "guest_off_its_site_Å": 0.82, "largest_move_of_a_host_atom_Å": 0.7, "the_cell's_moment_μB": 2, "moment_on_the_guest_μB": 1.29, "highest_filled_orbital": {"eV": 0.48, "percent_on_the_guest": 44}, "lowest_empty_orbital": {"eV": 1.62, "percent_on_the_guest": 13}}, "-2": {"nearest_atoms_Å": {"S": [2.46, 2.46, 2.49, 2.56], "Ge": [2.55, 2.58]}, "guest_off_its_site_Å": 0.86, "largest_move_of_a_host_atom_Å": 0.71, "the_cell's_moment_μB": 1, "moment_on_the_guest_μB": 0.66, "highest_filled_orbital": {"eV": 0.88, "percent_on_the_guest": 30}, "lowest_empty_orbital": {"eV": 1.74, "percent_on_the_guest": 10}}}}, "DD-RSH-CAM": {"moments_and_shares": "Hirshfeld's and Voronoi's, in our DFT code", "nearest_atoms_of_the_replaced_atom_Å": {"S": [2.44, 2.44, 2.45]}, "by_charge": {"+3": {"nearest_atoms_Å": {"S": [2.26, 2.38, 2.42, 2.47, 2.54]}, "guest_off_its_site_Å": 0.78, "largest_move_of_a_host_atom_Å": 0.51, "the_cell's_moment_μB": 0, "highest_filled_orbital": {"eV": -0.29, "percent_on_the_guest": 1}, "lowest_empty_orbital": {"eV": 1.09, "percent_on_the_guest": 37}}, "+2": {"nearest_atoms_Å": {"S": [2.35, 2.4, 2.44, 2.58]}, "guest_off_its_site_Å": 0.61, "largest_move_of_a_host_atom_Å": 0.6, "the_cell's_moment_μB": 1, "moment_on_the_guest_μB": 0.74, "highest_filled_orbital": {"eV": -0.24, "percent_on_the_guest": 17}, "lowest_empty_orbital": {"eV": 1.03, "percent_on_the_guest": 37}}, "+1": {"nearest_atoms_Å": {"S": [2.39, 2.46, 2.53, 2.53], "Ge": [2.88]}, "guest_off_its_site_Å": 0.75, "largest_move_of_a_host_atom_Å": 0.66, "the_cell's_moment_μB": 2, "moment_on_the_guest_μB": 1.29, "highest_filled_orbital": {"eV": 0.19, "percent_on_the_guest": 38}, "lowest_empty_orbital": {"eV": 1.22, "percent_on_the_guest": 43}}, "0": {"nearest_atoms_Å": {"S": [2.49, 2.49, 2.52, 2.57], "Ge": [2.83, 2.83]}, "guest_off_its_site_Å": 0.79, "largest_move_of_a_host_atom_Å": 0.68, "the_cell's_moment_μB": 3, "moment_on_the_guest_μB": 1.78, "highest_filled_orbital": {"eV": 0.42, "percent_on_the_guest": 44}, "lowest_empty_orbital": {"eV": 1.53, "percent_on_the_guest": 10}}, "-1": {"nearest_atoms_Å": {"S": [2.46, 2.46, 2.53, 2.56], "Ge": [2.68, 2.69]}, "guest_off_its_site_Å": 0.81, "largest_move_of_a_host_atom_Å": 0.69, "the_cell's_moment_μB": 2, "moment_on_the_guest_μB": 1.3, "highest_filled_orbital": {"eV": 0.46, "percent_on_the_guest": 15}, "lowest_empty_orbital": {"eV": 1.59, "percent_on_the_guest": 12}}, "-2": {"nearest_atoms_Å": {"S": [2.45, 2.46, 2.49, 2.56], "Ge": [2.58, 2.61]}, "guest_off_its_site_Å": 0.84, "largest_move_of_a_host_atom_Å": 0.7, "the_cell's_moment_μB": 1, "moment_on_the_guest_μB": 0.68, "highest_filled_orbital": {"eV": 0.87, "percent_on_the_guest": 28}, "lowest_empty_orbital": {"eV": 1.71, "percent_on_the_guest": 10}}}}}, "structure": {"host": {"relaxed_in": "r²SCAN+rVV10", "relaxed_by": "our DFT code", "cell": {"a": 5.773, "b": 5.773, "c": 11.269, "alpha": 101.96, "beta": 101.63, "gamma": 101.46}, "sites": [["Ge", "2i", 0.1141, 0.2519, 0.1172], ["Ge", "2i", 0.2436, 0.6238, 0.6297], ["Ge", "2i", 0.2426, 0.8629, 0.371], ["Ge", "2i", 0.3783, 0.2491, 0.8775], ["Se", "2i", 0.299, 0.2985, 0.3499], ["S", "2i", 0.1939, 0.2135, 0.657], ["S", "2i", 0.2077, 0.6946, 0.1495], ["S", "2i", 0.2966, 0.8087, 0.8512]], "starting_structure": "an ordered model of a disordered alloy, made by putting other elements into a structure from the Materials Project or the Crystallography Open Database and relaxing it with the learned potential PET-OMat"}, "defect_in_r²SCAN+rVV10": {"supercell_vectors_Å": [[2.353, -11.303, 0.0], [-11.546, -0.059, -0.001], [-3.515, 2.827, -10.665]], "the_16_nearest_atoms_from_the_guest_by_charge_Å": {"+3": [["S", -0.07, 0.07, -2.28], ["S", 0.29, -2.36, 0.2], ["S", 2.4, 0.26, 0.23], ["S", -2.48, -0.09, 0.2], ["S", -0.4, 2.54, 0.14], ["Ge", -2.57, -0.4, -2.24], ["Ge", -0.13, 2.63, -2.35], ["Ge", 0.63, 1.68, 3.14], ["Ge", -1.59, -1.04, 3.12], ["Ge", -2.8, 2.34, 0.59], ["Ge", -2.02, -3.19, 0.51], ["Ge", 2.72, 2.7, 0.49], ["Ge", 3.32, -0.27, -2.08], ["Ge", 0.98, -3.26, -2.15], ["S", 1.79, -1.5, 3.33], ["S", -1.74, 1.37, 3.48]], "+2": [["S", 2.14, 0.71, -0.69], ["S", -0.18, -2.31, -0.65], ["S", -0.72, 0.5, -2.3], ["S", 1.03, -0.93, 2.19], ["Ge", -0.21, 2.23, 2.02], ["Ge", -2.37, -0.34, 1.94], ["S", -1.37, 3.42, -0.75], ["Ge", -2.61, -2.71, -0.44], ["Ge", 2.09, 3.19, -0.46], ["S", -3.72, 0.61, -0.77], ["Ge", 3.47, -0.45, 1.98], ["S", -2.54, 1.98, 2.41], ["Ge", 2.61, 0.21, -3.15], ["Ge", 1.11, -3.42, 1.98], ["Ge", 0.28, -2.67, -3.11], ["Ge", -0.9, 2.85, -3.04]], "+1": [["S", 2.16, 0.66, -0.8], ["S", -0.19, -2.32, -0.83], ["S", -0.77, 0.55, -2.35], ["S", 1.01, -0.99, 2.1], ["Ge", -0.25, 2.22, 1.8], ["Ge", -2.39, -0.36, 1.8], ["Ge", 2.04, 3.11, -0.56], ["Ge", -2.59, -2.7, -0.58], ["S", -1.48, 3.51, -0.9], ["S", -3.77, 0.62, -0.91], ["Ge", 3.44, -0.49, 1.87], ["S", -2.58, 1.98, 2.25], ["Ge", 1.1, -3.48, 1.86], ["Ge", 2.53, 0.23, -3.24], ["Ge", 0.18, -2.62, -3.26], ["Ge", 3.24, -2.68, -0.58]], "0, not settled": [["S", 2.24, 0.65, -0.88], ["S", -0.11, -2.32, -0.88], ["S", 1.17, -0.97, 2.01], ["S", -0.72, 0.57, -2.4], ["Ge", -2.24, -0.3, 1.68], ["Ge", -0.15, 2.23, 1.75], ["Ge", -2.49, -2.67, -0.65], ["Ge", 2.1, 3.05, -0.63], ["S", -2.49, 2.02, 2.21], ["S", -1.4, 3.53, -0.98], ["S", -3.75, 0.67, -1.02], ["Ge", 3.58, -0.48, 1.74], ["Ge", 1.22, -3.46, 1.79], ["Ge", 2.53, 0.31, -3.3], ["Ge", 0.23, -2.58, -3.31], ["Ge", 3.28, -2.62, -0.69]], "-1, not settled": [["S", -0.2, -2.31, -0.84], ["S", 2.21, 0.71, -0.85], ["S", 1.14, -0.99, 2.04], ["S", -0.77, 0.6, -2.36], ["Ge", -2.11, -0.17, 1.6], ["Ge", -0.24, 2.09, 1.67], ["Ge", -2.58, -2.63, -0.55], ["Ge", 2.04, 3.09, -0.54], ["S", -2.58, 2.09, 2.16], ["S", -1.48, 3.57, -0.93], ["S", -3.81, 0.72, -0.98], ["Ge", 3.59, -0.5, 1.88], ["Ge", 2.46, 0.38, -3.27], ["Ge", 3.18, -2.55, -0.65], ["Ge", 1.18, -3.48, 1.89], ["Ge", 0.13, -2.56, -3.28]], "-2": [["S", 2.19, 0.79, -0.81], ["S", -0.27, -2.29, -0.87], ["S", 1.1, -0.97, 2.0], ["Ge", -0.31, 1.99, 1.59], ["S", -0.78, 0.65, -2.37], ["Ge", -2.09, -0.05, 1.52], ["Ge", -2.64, -2.56, -0.56], ["Ge", 1.97, 3.16, -0.53], ["S", -2.62, 2.14, 2.17], ["Ge", 3.11, -2.48, -0.65], ["Ge", 3.54, -0.48, 1.89], ["Ge", 2.39, 0.47, -3.24], ["S", -3.86, 0.76, -0.99], ["S", -1.56, 3.66, -0.93], ["Ge", 1.14, -3.45, 1.9], ["Ge", 0.05, -2.48, -3.32]]}}}, "notes": {"on all the methods": ["Charges from +3 to −3 were calculated, in a supercell of 64 atoms whose images lie 11.5 Å apart. There, at one mean-value k-point, away from Γ, VASP relaxed 200 defect structures with PBEsol, and then, with r²SCAN+rVV10, the best at each charge that the defect held. A relaxation stops, often at its first step in the second functional, once it is predicted to gain under 4 meV more in the first or 8 meV in the second (16 after its first step), and that gain is counted. One that runs out of steps may have up to 50 meV left. The size correction (after Kumagai and Oba) uses a static permittivity of 17 to 21 by axis. Of the structures in PBEsol, 76 began from random distortions on the reported site, at charges of +3, +2, +1, 0, −1, −2 and −3. Where PBEsol left other forms near the best there, the lowest few were relaxed in r²SCAN+rVV10 too. Last, eight in PBEsol began from the best structure of a nearby charge, which led to a lower state at a charge of +2. That stage, with its finds carried to nearby charges, lowered the first supercell's own state by 0.13 eV at +2. Since the first supercell's size can decide between close structures, one more of them, at a charge of +3, was relaxed in r²SCAN+rVV10 in a larger one too. No clearly lower state came of that. Each of three sites of Ge had its own search through the charges. The numbers here are for the site Ge4, on which the defect costs least in r²SCAN+rVV10, to within 0.05 eV, at a charge of 0. Of the four sites that Ge has, only three were calculated.", "The levels on the other sites are only for information, and are from r²SCAN+rVV10's energies in the first supercell, counted from HSE06's valence-band top. On Ge1 it costs 0.04 eV more in mid-gap, and has (+2/+1) at 0.43 eV; (+1/0) at 0.56 eV; (0/−1) at 1.05 eV; (−1/−2) at 1.39 eV. On Ge3 it costs 0.51 eV more in mid-gap, and has (+3/+2) at 0.27 eV; (+2/+1) at 0.56 eV; (+1/0) at 0.66 eV; (0/−1) at 1.12 eV; (−1/−2) at 1.42 eV.", "Only the nearest neighbours are listed, so longer bonds may be left out.", "An element's sites are numbered in the order in which the structure lists them.", "Every value leaves out spin–orbit coupling, which in r²SCAN+rVV10 hardly changes the host's gap. It is strong in the 5d shell of Ta, so any level or spin that involves that shell is less sure.", "The host was relaxed with its symmetry kept. On a coarser k-mesh that both codes took, VASP's gap with the supercell's PAW files differs from our DFT code's in HSE06 by +0.005 eV (+0.3%), and in DD-RSH-CAM by +0.045 eV (+2.9%). The conduction-band bottom is set by our DFT code's gap, so depths below it from VASP's cells would change by as much against VASP's own.", "DD-RSH-CAM's share of exact exchange comes from the electronic permittivity in r²SCAN, and wasn't made self-consistent. Fitted to the screening in the random-phase approximation on r²SCAN's bands, its inverse range is 1.26 Å⁻¹.", "The search can still miss a lower structure. In 91 settled defects of a random sample, twelve further random starting structures at each charge that they held lowered the least energy at some Fermi level by over 0.1 eV in 11, in r²SCAN's first supercell. The median of those falls was 0.4 eV (17% of the gap), and the largest 1.9 eV. Counting unstable charges too, 27 of 424 states fell by over 0.1 eV. This record's values include no such further random structures.", "At a charge of +2, the search's last stage replaced its earlier state, for a gain of under 0.5 eV. That earlier state could still be the lower in a larger supercell or a hybrid.", "To scale any error here, 0.1 eV is 6.2% of this crystal's gap in HSE06. The tests and other runs of ours that the methods' notes cite mostly used earlier builds of the programs."], "on r²SCAN+rVV10": ["Aligned by the mean electrostatic potential, HSE06's valence-band top lies 0.19 eV below r²SCAN+rVV10's, and its conduction-band bottom 0.19 eV above r²SCAN+rVV10's, whose gap is 1.24 eV with the supercell's settings. Unless it is said below, a deep level stays put while those edges move, so its depth changes by that edge's shift.", "With r²SCAN+rVV10, VASP also relaxed the states that are stable or nearly so in a larger supercell, of 144 atoms whose images lie 15.3 Å apart, and corrected them likewise. That changed their energies by −0.08 eV at +3, 0.00 eV at +2, +0.01 eV at +1, −0.01 eV at 0, −0.04 eV at −1, −0.09 eV at −2 and −0.14 eV at −3. In that cell they and the perfect crystal were last relaxed with four k-points in place of one, which by itself changed their energies by up to 0.06 eV. The results include those changes, while the structures and the relaxation that follows a capture are the first cell's. Any other charge takes the change of the nearest one that was repeated. Counting from the valence-band top, the first cell alone gave (+3/+2) at 0.02 eV; (+2/+1) at 0.39 eV; (+1/0) at 0.71 eV; (0/−1) at 1.06 eV; (−1/−2) at 1.40 eV.", "At a charge of +3, it has 5 S at 2.28 to 2.57 Å, where Ge had 3 S at 2.44 Å, and lies 0.8 Å off the site. At a charge of +2, with one unpaired electron and 79% of the atoms' spin on one Ta, it has 4 S at 2.36 to 2.59 Å, where Ge had 3 S at 2.44 Å, and lies 0.6 Å off the site. At a charge of +1, with two unpaired electrons and 73% of the atoms' spin on one Ta, it has 4 S at 2.39 to 2.54 Å and 1 Ge at 2.87 Å, where Ge had 3 S at 2.44 Å, and lies 0.8 Å off the site. At a charge of 0, with three unpaired electrons and 69% of the atoms' spin on one Ta, it has 4 S at 2.49 to 2.57 Å and 2 Ge at 2.82 Å, where Ge had 3 S at 2.44 Å, and lies 0.8 Å off the site, and one S atom has moved 0.7 Å towards the defect's site. At a charge of −1, with two unpaired electrons and 73% of the atoms' spin on one Ta, it has 4 S at 2.47 to 2.56 Å and 2 Ge at 2.65 to 2.68 Å, where Ge had 3 S at 2.44 Å, and lies 0.8 Å off the site, and one S atom has moved 0.7 Å towards the defect's site.", "These energies put the crystal 27 meV per atom above its competing phases of other formulas, which is within the functional's error, so it is taken as level with them, which narrows the chemical potentials' range or fixes them.", "At a charge of +1 the defect can capture an electron from the conduction-band bottom, which frees 0.92 eV. The atoms then move, by 3.2 amu^½ Å in mass-weighted distance, and give 0.20 eV to phonons, so the emission peaks at 0.72 eV. Of that relaxation, 0.06 eV is the correction for the cell's size, mostly for the ions' polarisation beyond it. The motion and its forces are only those within the cell. By the forces that set off that motion, the phonons' mean energy is 22 meV, and so the Huang–Rhys factor is 9.2. That makes the band 0.16 eV wide at half its height in the cold, and 0.25 eV at 300 K. The two states' parabolas cross 0.64 eV up, which is the classical barrier to capture without light. Any error in HSE06's gap passes into these energies. Stiff modes rule the phonons' mean energy, so the Huang–Rhys factor is a lower bound. This isn't the light of a transition within Ta's own d or f shells, which wasn't calculated. In our tests of an earlier version of this method in GaN, emission peaks were 0.15 to 0.9 eV too low, or 4 to 26% of its gap.", "Where Ta has a partly filled d or f shell, its levels are less sure, since r²SCAN misplaces such a shell. The spin isn't settled, since in the first supercell, with one unpaired electron the charge of 0 lies only about 0.14 eV higher than with three; and with no unpaired electrons the charge of −1 lies only about 0.13 eV higher than with two. That near the valence-band top, and at so high a charge, (+3/+2) may not lie in the gap at all, given the error of the correction for the cell's size. That near the conduction-band bottom, and at so high a charge, (−1/−2) may not lie in the gap at all, given the error of the correction for the cell's size.", "These numbers aren't settled, and are only for information. With the Fermi level at the valence-band top, the formation energy came out at 7.07 eV at a charge of −3.", "The level (+3/+2) lies inside r²SCAN's own valence band, and would leave the gap if it moved with that edge to HSE06's. Its structure at a charge of −2 isn't described here, and may differ by bonds that are broken or made.", "The chemical potentials rest on energies at 0 K in r²SCAN+rVV10, by our DFT code, of the elements, the host and any competing phases, each relaxed within its symmetry and searched for lower magnetic states in small cells. Those phases were picked from lists of known and predicted crystals by earlier calculations and learned potentials' estimates, so one may have been missed. Unmeasured cells that seem to be only the host with a little of the guest weren't counted.", "The potentials depend on a compound of which our lists have no measured structure. If it isn't really so stable, the defect would usually cost less."], "on HSE06": ["Our DFT code then relaxed the perfect cell and nine of the defect's structures in HSE06, on the same lattice but without dispersion forces. The perfect cell's atoms moved by up to 0.02 Å, which gained 0.02 eV, and the defect's structures were given the same moves beforehand. The valence-band top and the gap of 1.64 eV are HSE06's by our DFT code for the crystal's own cell, whose atoms were relaxed likewise, but on a k-mesh and with its symmetry kept. That widened the gap by 0.02 eV.", "At each structure's end our DFT code searched for a lower electronic state, with the net spin free. The atoms were held in that search, so it can miss a state that is lower only once they have moved. For the states that count it found none more than 0.03 eV lower.", "With r²SCAN+rVV10, VASP also relaxed the states that are stable or nearly so in a larger supercell, of 144 atoms whose images lie 15.3 Å apart, and corrected them likewise. That changed their energies by −0.08 eV at +3, 0.00 eV at +2, +0.01 eV at +1, −0.01 eV at 0, −0.04 eV at −1, −0.09 eV at −2 and −0.14 eV at −3. In that cell they and the perfect crystal were last relaxed with four k-points in place of one, which by itself changed their energies by up to 0.06 eV. HSE06 wasn't run in that cell, and its energies at those charges are given the same changes. Any other charge takes the change of the nearest one that was repeated.", "As the Fermi level rises through the gap, the defect's charge goes from +3 to +2, then +1, then 0, then −1, then −2. (+3/+2) lies 0.10 eV above the valence-band top and 1.54 eV below the conduction-band bottom. (+2/+1) lies 0.36 eV above the valence-band top and 1.27 eV below the conduction-band bottom. (+1/0) lies 0.74 eV above the valence-band top and 0.89 eV below the conduction-band bottom. (0/−1) lies 1.16 eV above the valence-band top and 0.48 eV below the conduction-band bottom. (−1/−2) lies 1.51 eV above the valence-band top and 0.13 eV below the conduction-band bottom.", "Counting from the valence-band top, the study from r²SCAN+rVV10's energies, in HSE06's gap of 1.62 eV on r²SCAN's structure, has (+3/+2) at 0.10 eV; (+2/+1) at 0.39 eV; (+1/0) at 0.70 eV; (0/−1) at 1.03 eV; (−1/−2) at 1.35 eV.", "At a charge of +3, it has 5 S at 2.26 to 2.54 Å, where Ge had 3 S at 2.43 Å, and lies 0.8 Å off the site. At a charge of +2, with one unpaired electron and 73% of the atoms' spin on one Ta, it has 4 S at 2.34 to 2.58 Å, where Ge had 3 S at 2.43 Å, and lies 0.6 Å off the site. At a charge of +1, with two unpaired electrons and 64% of the atoms' spin on one Ta, it has 4 S at 2.39 to 2.53 Å and 1 Ge at 2.86 Å, where Ge had 3 S at 2.43 Å, and lies 0.8 Å off the site. At a charge of 0, with three unpaired electrons and 60% of the atoms' spin on one Ta, it has 4 S at 2.49 to 2.57 Å and 2 Ge at 2.82 Å, where Ge had 3 S at 2.43 Å, and lies 0.8 Å off the site. At a charge of −1, with two unpaired electrons and 64% of the atoms' spin on one Ta, it has 4 S at 2.46 to 2.56 Å and 2 Ge at 2.66 Å, where Ge had 3 S at 2.43 Å, and lies 0.8 Å off the site.", "The defect's own relaxation in HSE06 gained 0.02 eV at +3, 0.03 eV at +2, 0.03 eV at +1, 0.03 eV at 0, 0.03 eV at −1, 0.02 eV at −2 and 0.03 eV at −3.", "At a charge of +1 the defect can capture an electron from the conduction-band bottom, which frees 0.89 eV. The atoms then move, by 3.0 amu^½ Å in mass-weighted distance, and give 0.22 eV to phonons, so the emission peaks at 0.68 eV. Of that relaxation, 0.06 eV is the correction for the cell's size, mostly for the ions' polarisation beyond it. The motion and its forces are only those within the cell. By the forces that set off that motion, the phonons' mean energy is 26 meV, and so the Huang–Rhys factor is 8.5. That makes the band 0.18 eV wide at half its height in the cold, and 0.26 eV at 300 K. The two states' parabolas cross 0.53 eV up, which is the classical barrier to capture without light. Any error in HSE06's gap passes into these energies. Stiff modes rule the phonons' mean energy, so the Huang–Rhys factor is a lower bound. This isn't the light of a transition within Ta's own d or f shells, which wasn't calculated. This hybrid's light, as it's calculated here, wasn't checked against measurement.", "Where Ta has a partly filled d or f shell, its levels are less sure, since its starting structures and spins come from semilocal functionals, and a hybrid too can misplace such a shell. That near the valence-band top, and at so high a charge, (+3/+2) may not lie in the gap at all, given the error of the correction for the cell's size. That near the conduction-band bottom, and at so high a charge, (−1/−2) may not lie in the gap at all, given the error of the correction for the cell's size."], "on DD-RSH-CAM": ["Our DFT code then relaxed the perfect cell and nine of the defect's structures in DD-RSH-CAM, on the same lattice but without dispersion forces. The perfect cell's atoms moved by up to 0.01 Å, which gained 0.01 eV, and the defect's structures were given the same moves beforehand. The valence-band top and the gap of 1.57 eV are DD-RSH-CAM's by our DFT code for the crystal's own cell, whose atoms were relaxed likewise, but on a k-mesh and with its symmetry kept. That widened the gap by 0.01 eV. DD-RSH-CAM's share of exact exchange falls from 100% at short range to 9% at long range, which is the inverse of the crystal's electronic permittivity, and is half way between at 0.4 Å.", "At each structure's end our DFT code searched for a lower electronic state, with the net spin free. The atoms were held in that search, so it can miss a state that is lower only once they have moved. For the states that count it found none more than 0.03 eV lower.", "With r²SCAN+rVV10, VASP also relaxed the states that are stable or nearly so in a larger supercell, of 144 atoms whose images lie 15.3 Å apart, and corrected them likewise. That changed their energies by −0.08 eV at +3, 0.00 eV at +2, +0.01 eV at +1, −0.01 eV at 0, −0.04 eV at −1, −0.09 eV at −2 and −0.14 eV at −3. In that cell they and the perfect crystal were last relaxed with four k-points in place of one, which by itself changed their energies by up to 0.06 eV. DD-RSH-CAM wasn't run in that cell, and its energies at those charges are given the same changes. Any other charge takes the change of the nearest one that was repeated.", "As the Fermi level rises through the gap, the defect's charge goes from +3 to +2, then +1, then 0, then −1, then −2. (+3/+2) lies 0.10 eV above the valence-band top and 1.47 eV below the conduction-band bottom. (+2/+1) lies 0.35 eV above the valence-band top and 1.22 eV below the conduction-band bottom. (+1/0) lies 0.70 eV above the valence-band top and 0.87 eV below the conduction-band bottom. (0/−1) lies 1.16 eV above the valence-band top and 0.41 eV below the conduction-band bottom. (−1/−2) lies 1.47 eV above the valence-band top and 0.10 eV below the conduction-band bottom.", "Counting from the valence-band top, the study from r²SCAN+rVV10's energies, in HSE06's gap of 1.6 eV, has (+3/+2) at 0.10 eV; (+2/+1) at 0.39 eV; (+1/0) at 0.70 eV; (0/−1) at 1.03 eV; (−1/−2) at 1.35 eV. That puts (+3/+2) 1.52 eV, (+2/+1) 1.23 eV, (+1/0) 0.92 eV, (0/−1) 0.58 eV and (−1/−2) 0.26 eV below HSE06's conduction-band bottom.", "At a charge of +3, it has 5 S at 2.26 to 2.54 Å, where Ge had 3 S at 2.44 Å, and lies 0.8 Å off the site. At a charge of +2, with one unpaired electron and 73% of the atoms' spin on one Ta, it has 4 S at 2.35 to 2.58 Å, where Ge had 3 S at 2.44 Å, and lies 0.6 Å off the site. At a charge of +1, with two unpaired electrons and 64% of the atoms' spin on one Ta, it has 4 S at 2.39 to 2.53 Å and 1 Ge at 2.88 Å, where Ge had 3 S at 2.44 Å, and lies 0.7 Å off the site. At a charge of 0, with three unpaired electrons and 59% of the atoms' spin on one Ta, it has 4 S at 2.49 to 2.57 Å and 2 Ge at 2.83 Å, where Ge had 3 S at 2.44 Å, and lies 0.8 Å off the site. At a charge of −1, with two unpaired electrons and 64% of the atoms' spin on one Ta, it has 4 S at 2.46 to 2.56 Å and 2 Ge at 2.69 Å, where Ge had 3 S at 2.44 Å, and lies 0.8 Å off the site.", "The defect's own relaxation in DD-RSH-CAM gained 0.02 eV at +3, 0.03 eV at +2, 0.03 eV at +1, 0.03 eV at 0, 0.03 eV at −1, 0.02 eV at −2 and 0.02 eV at −3.", "At a charge of +1 the defect can capture an electron from the conduction-band bottom, which frees 0.87 eV. The atoms then move, by 3.0 amu^½ Å in mass-weighted distance, and give 0.21 eV to phonons, so the emission peaks at 0.67 eV. Of that relaxation, 0.06 eV is the correction for the cell's size, mostly for the ions' polarisation beyond it. The motion and its forces are only those within the cell. By the forces that set off that motion, the phonons' mean energy is 25 meV, and so the Huang–Rhys factor is 8.1. That makes the band 0.17 eV wide at half its height in the cold, and 0.25 eV at 300 K. The two states' parabolas cross 0.54 eV up, which is the classical barrier to capture without light. Any error in DD-RSH-CAM's gap passes into these energies. Stiff modes rule the phonons' mean energy, so the Huang–Rhys factor is a lower bound. This isn't the light of a transition within Ta's own d or f shells, which wasn't calculated. This hybrid's light, as it's calculated here, wasn't checked against measurement.", "Where Ta has a partly filled d or f shell, its levels are less sure, since its starting structures and spins come from semilocal functionals, and a hybrid too can misplace such a shell. That near the valence-band top, and at so high a charge, (+3/+2) may not lie in the gap at all, given the error of the correction for the cell's size. That near the conduction-band bottom, and at so high a charge, (−1/−2) may not lie in the gap at all, given the error of the correction for the cell's size."]}, "run_times": ["HSE06 single point, with a search for lower states, in our DFT code, 2 runs (64 atoms): 176 to 240 s each on 8 vCPUs (AMD EPYC).", "HSE06 relaxation, with a search for lower states, in our DFT code, 10 runs (64 atoms): 109 to 4,599 s each on 8 vCPUs (AMD EPYC, Intel Xeon).", "HSE06 band edges of the host in our DFT code, 2 runs (16 atoms): 18 to 26 s each on 16 vCPUs (AMD EPYC).", "HSE06 relaxation of the host's own cell in our DFT code (16 atoms): 64 s on 8 vCPUs (Intel Xeon).", "DD-RSH-CAM single point, with a search for lower states, in our DFT code, 2 runs (64 atoms): 337 to 391 s each on 8 vCPUs (AMD EPYC).", "DD-RSH-CAM relaxation, with a search for lower states, in our DFT code, 10 runs (64 atoms): 144 to 2,748 s each on 8 vCPUs (AMD EPYC, Intel Xeon).", "DD-RSH-CAM band edges of the host in our DFT code, 2 runs (16 atoms): 22 to 32 s each on 16 vCPUs (AMD EPYC).", "DD-RSH-CAM relaxation of the host's own cell in our DFT code (16 atoms): 215 s on 8 vCPUs (Intel Xeon).", "HSE06 single point of a reference in our DFT code, 2 runs (1 to 2 atoms): 13 to 16 s each on 8 vCPUs (AMD EPYC).", "r²SCAN+rVV10 single point, with a search for lower states, in our DFT code, 7 runs (64 atoms): 64 to 349 s each on 8 vCPUs (AMD EPYC, Intel Xeon).", "r²SCAN+rVV10 single point of a reference in our DFT code, 2 runs (1 to 2 atoms): 3 to 7 s each on 8 vCPUs (AMD EPYC, Intel Xeon).", "G₀W₀ of the host in our DFT code (16 atoms): 107 s on 16 vCPUs (Intel Xeon).", "G₀W₀ of a doped supercell in our DFT code (64 atoms): 128 s on 16 vCPUs (AMD EPYC)."]}